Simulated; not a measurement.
{"formula": "EuCu4As2", "space_group": "R-3m", "property": "Bader charges", "method": {"name": "r²SCAN, with Bader's analysis of the density", "program": "our DFT code", "known_error": "In our tests on over 100 crystals, our DFT code's and VASP's mean charges of an element differed by 0.01 e in the median, and by about 0.3 e at most, in perchlorates, where our DFT code's match a calculation with all the electrons."}, "notes": ["Sites are numbered by element in the order of the structure's list, and are given only where an element's atoms differ by 0.05 e or more.", "A Bader charge is not an oxidation state: in a salt it's usually smaller, and in an alloy it also counts how the atoms share the space.", "Our own script averages the atoms' charges, and gives any maximum of the density on a bond between two like atoms of a non-metal or metalloid to those atoms.", "Electrons between the atoms, as in an electride, count as an atom's unless the density has a maximum there.", "The remaining notes are on the crystal's structure and ground state.", "r²SCAN puts Eu's filled 4f levels too high, which narrows the gap of a compound of divalent Eu or closes it, and its volume can be 5% too small. It also binds trivalent Eu too weakly, by about 0.6 eV for each Eu atom beyond its usual error, in our test against measurement.", "A non-collinear magnetic order, of which none was calculated, may be lower.", "r²SCAN can choose the wrong magnetic order in a metal."], "structure": {"cell": {"a": 4.131, "c": 23.011}, "sites": [["Eu", "3a", 0, 0, 0], ["Cu", "6c", 0, 0, 0.1459], ["Cu", "6c", 0, 0, 0.4402], ["As", "6c", 0, 0, 0.2513]], "relaxed_in": "r²SCAN", "starting_structure": "a measured one from the Crystallography Open Database"}, "values": {"mean_charges_e": {"Eu": 1.35, "Cu": 0.11, "As": -0.89}, "charges_of_unlike_sites_e": {"Cu1": 0.16, "Cu2": 0.06}, "mean_basin_volumes_Å3": {"Eu": 19.3, "Cu": 12.6, "As": 21.9}}, "ground_state": {"method": "r²SCAN", "program": "our DFT code", "energy_above_hull_meV_per_atom": 24, "magnetic_order": "ferromagnetic"}, "run_times": {"this_property": ["Our DFT code, r²SCAN single point with Bader charges (7 atoms, 864 k-points, spin-polarised): 78 s on 4 vCPUs (AMD EPYC)."]}}